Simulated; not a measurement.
{"formula": "Zr3Zn2Al", "space_group": "Cmmm", "property": "electric field gradients and quadrupole couplings", "method": {"name": "r²SCAN", "program": "dft", "known_error": "In our tests on 74 crystals, 83 quadrupole couplings of various elements lay typically 10% from the measured ones, and within 25% four times in five, though small ones can be far off."}, "notes": ["The gradients are for atoms at rest. Vzz is the tensor's principal value of largest size. A coupling is the size of eQVzz/h, for the isotope's tabulated quadrupole moment Q (Stone, IAEA, INDC(NDS)-0833, 2021). A site's number counts its element's sites in the structure's order."], "caution": "Some of these results are doubtful; see the notes after them.", "values": {"sites": {"Zr1": {"Vzz_1e21_V_per_m2": -0.25, "asymmetry": 0.68, "isotope": "91Zr", "quadrupole_coupling_size_MHz": 1.07, "highest_NQR_line_MHz": 0.3}, "Zr2": {"Vzz_1e21_V_per_m2": 0.39, "asymmetry": 0.91, "isotope": "91Zr", "quadrupole_coupling_size_MHz": 1.65, "highest_NQR_line_MHz": 0.441}, "Zn": {"Vzz_1e21_V_per_m2": -0.77, "asymmetry": 0.09, "isotope": "67Zn", "quadrupole_coupling_size_MHz": 2.26, "highest_NQR_line_MHz": 0.676}, "Al": {"Vzz_1e21_V_per_m2": 0.97, "asymmetry": 0.4, "Vzz_axis": "along c (towards a neighbouring Al)", "isotope": "27Al", "quadrupole_coupling_size_MHz": 3.44, "highest_NQR_line_MHz": 1.0}}}, "structure": {"cell": {"a": 4.867, "b": 14.549, "c": 3.169}, "sites": [["Zr", "2a", 0, 0, 0], ["Zr", "4i", 0, 0.3307, 0], ["Zn", "4j", 0, 0.1666, 0.5], ["Al", "2c", 0.5, 0, 0.5]], "relaxed_in": "r²SCAN", "starting_structure": "a calculated one from the Alexandria database"}, "ground_state": {"method": "r²SCAN", "program": "dft", "energy_above_hull_meV_per_atom": 71, "magnetic_order": "none"}, "notes_on_the_results": {"notes": ["By Löwdin's projections, Al's p orbital along the axis of Vzz holds 0.77 electrons, and the two across it 0.95 each on average. These counts move charge from anions to cations, so they compare only between sites with like neighbours, and to about 0.03 electron. In our tests an imbalance of under 0.2 electron followed the gradient poorly.", "At Zr1, Zr2 and Zn, a coarser mesh of k-points may change the gradient by up to a quarter, or by 0.04 × 10²¹ V/m² where it is small.", "Where the asymmetry is near 1, Vzz's sign and axis say little."]}, "run_times": {"this_property": ["r²SCAN single point with electric field gradients (6 atoms, 3,456 k-points): 18 s on 16 vCPUs (Intel Xeon).", "r²SCAN single point with electric field gradients (6 atoms, 1,650 k-points): 33 s on 4 vCPUs (Intel Xeon).", "r²SCAN single point (6 atoms, 780 k-points): 12 s on 4 vCPUs (AMD EPYC).", "Together these used 7.8 vCPU-minutes."]}}